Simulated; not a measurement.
{"formula": "InGeTe3", "space_group": "P-31m", "property": "point defect", "of": {"defect": "As on Te's site"}, "method": {"name": "HSE06 supercell at one k-point, with the atoms held where r²SCAN+rVV10 left them after a search in PBEsol, and corrected for its size", "program": "VASP 6.6.1, with our DFT code for the band gap and the permittivities, and pydefect 0.10.1 for the correction", "known_error": "Only two deep acceptors' levels were checked, which were 0.06 and 0.13 eV deeper than measured."}, "notes": ["Charges from +3 to −1 were calculated, in a supercell of 50 atoms whose images lie 10.2 Å apart. There, at one mean-value k-point, away from Γ, VASP relaxed 18 defect structures with PBEsol, and then, with r²SCAN+rVV10, the best at each charge that the defect held. A relaxation stops, often at its first step in the second functional, once it is predicted to gain under 4 meV more in the first or 8 meV in the second, and that gain is counted. One that runs out of steps may have up to 50 meV left. The size correction (after Kumagai and Oba) uses a static permittivity of 10 to 22 by axis.", "Only the nearest neighbours are listed, so longer bonds may be left out.", "The remaining notes are on the crystal's structure and ground state.", "Without spin–orbit coupling, a narrow gap in r²SCAN+rVV10 of a compound of Sb, Te, Hg or Tl can be too wide as well as too narrow.", "With spin–orbit coupling a gap in r²SCAN+rVV10 is usually too narrow, so it needn't be nearer the real one than the gap without."], "caution": "Some of these results are doubtful; see the notes after them.", "structure": {"cell": {"a": 7.145, "c": 7.215}, "sites": [["In", "2c", "1/3", "2/3", 0], ["Ge", "2e", 0, 0, 0.1667], ["Te", "6k", 0.3468, 0, 0.2639]], "relaxed_in": "r²SCAN+rVV10", "starting_structure": "a calculated one, made by putting other elements into a structure from the Materials Project or the Crystallography Open Database and relaxing it with the learned potential PET-OMat"}, "values": {"host_band_gap_eV": 1.05, "stable_charges": [2, -1], "further_charges_may_be_stable": true, "transition_levels": [{"charges": "+2/-1", "above_valence_band_eV": 0.25, "below_conduction_band_eV": 0.8}]}, "ground_state": {"method": "r²SCAN+rVV10", "program": "our DFT code", "energy_above_hull_meV_per_atom": 0, "magnetic_order": "none"}, "notes_on_the_results": {"notes": ["VASP then ran HSE06 on five of the defect's structures and on the perfect cell, with the atoms held. Those are the states that were stable in r²SCAN or might become so, and the hybrid hasn't tested any other charge. The valence-band top is the perfect cell's highest level, moved by r²SCAN's step from its k-point to the true top, and the gap of 1.1 eV is HSE06's by our DFT code. These values leave out spin–orbit coupling, which narrows the ground state's gap by 0.24 eV.", "As the Fermi level rises through the gap, the defect's charge goes from +2 to −1. (+2/−1) lies 0.25 eV above the valence-band top and 0.80 eV below the conduction-band bottom. It takes more than one electron at once (negative U), and there the charge +1 lies 0.03 eV higher and 0 lies 0.19 eV higher.", "Counting from the valence-band top, the study from r²SCAN+rVV10's energies, in the same gap, has (+2/−1) at 0.19 eV.", "At a charge of −1, it has 1 Ge at 2.40 Å and 2 In at 2.74 Å, where Te had 1 Ge at 2.58 Å and 2 In at 3.01 Å. At a charge of +2, with one unpaired electron and 62% of the atoms' spin on one As, it has 1 Ge at 2.47 Å and 1 Te at 2.62 Å, where Te had 1 Ge at 2.58 Å and 2 In at 3.01 Å (of which 2 In are now 3.77 to 4.40 Å away), and lies 1.1 Å off the site.", "That near the valence-band top, and at so high a charge, (+2/−1) may not lie in the gap at all, given the error of the correction for the cell's size."]}, "run_times": {"this_property": ["Our DFT code, r²SCAN single point, 2 runs (10 atoms): 10 s (4×4×4 k-mesh) and 15 s (150 k-points) on 4 vCPUs (AMD EPYC).", "Our DFT code, r²SCAN single point with band energies (10 atoms, 81 k-points, bands at 65 k-points): 20 s on 16 vCPUs (Intel Xeon).", "Our DFT code, r²SCAN single point with band energies, 4 runs (10 atoms): from 11 s (4×4×4 k-mesh, bands at 4 k-points) to 24 s (81 k-points, bands at 54 k-points) on 4 vCPUs (AMD EPYC), summing to 68 s.", "Our DFT code, HSE06 single point with band energies (10 atoms, 4×4×4 k-mesh, bands at 5 k-points): 2.1 min on 16 vCPUs (AMD EPYC).", "Our DFT code, r²SCAN DFPT Γ-point phonons, permittivity and Born charges with their ground state (10 atoms, 81 k-points, further k-points of its own for the field's response): 75 s on 16 vCPUs (AMD EPYC).", "pydefect, finite-size charge corrections, 23 runs: 2 to 3 s each on 4 vCPUs, summing to 56 s.", "Its runs, timed or not, include those on the perfect crystal, and the semilocal search for the defect's structures."]}}